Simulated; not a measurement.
{"formula": "RbBaBiBr6", "space_group": "P-31c", "property": "Bader charges", "method": {"name": "r²SCAN+rVV10, with Bader's analysis of the density", "program": "our DFT code", "known_error": "In our tests on over 100 crystals, our DFT code's and VASP's mean charges of an element differed by 0.01 e in the median, and by about 0.3 e at most, in perchlorates, where our DFT code's match a calculation with all the electrons."}, "notes": ["A Bader charge is not an oxidation state: in a salt it's usually smaller, and in an alloy it also counts how the atoms share the space.", "Our own script averages the atoms' charges, and gives any maximum of the density on a bond between two like atoms of a non-metal or metalloid to those atoms.", "The values leave out spin–orbit coupling.", "The remaining notes are on the crystal's structure and ground state.", "Without spin–orbit coupling, the gap in r²SCAN+rVV10 of a compound of Pb, Bi or Po can be far wider than the real one, as it is in PbTe and Bi₂Te₃.", "With spin–orbit coupling a gap in r²SCAN+rVV10 is usually too narrow, so it needn't be nearer the real one than the gap without."], "structure": {"cell": {"a": 7.99, "c": 13.389}, "sites": [["Rb", "2b", 0, 0, 0], ["Ba", "2c", "1/3", "2/3", 0.25], ["Bi", "2d", "2/3", "1/3", 0.25], ["Br", "12i", 0.0329, 0.3822, 0.626]], "relaxed_in": "r²SCAN+rVV10", "starting_structure": "a calculated one from the Alexandria database"}, "values": {"mean_charges_e": {"Rb": 0.86, "Ba": 1.58, "Bi": 1.55, "Br": -0.66}, "mean_basin_volumes_Å3": {"Rb": 29.6, "Ba": 29.1, "Bi": 21.9, "Br": 45.0}}, "ground_state": {"method": "r²SCAN+rVV10", "program": "our DFT code", "energy_above_hull_meV_per_atom": 68, "magnetic_order": "none"}, "notes_on_the_results": {"notes": ["The basins leave out 5% of the cell, where the density is under 0.001 electrons per bohr³."]}, "run_times": {"this_property": ["Our DFT code, r²SCAN+rVV10 single point with Bader charges (18 atoms, 75 k-points): 20 s on 16 vCPUs (Intel Xeon)."]}}